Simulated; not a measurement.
{"formula": "La2IrZn", "space_group": "P2_1/m", "property": "orbital make-up of the electronic states", "method": {"name": "r²SCAN, with Löwdin's projections of the states", "program": "our DFT code", "known_error": "In our tests on 61 crystals, our DFT code and VASP agreed within 0.05 eV on a centre and 1 point on a share nine times in ten, but another choice of orbitals often changes a share by 10 to 60% of itself, and typically moves a centre by 0.1 eV, or by 0.3 for an early metal's d and 0.7 for a metal's p."}, "notes": ["Our DFT code projects the states on free atoms' orbitals, made orthogonal by Löwdin's method, and our own script averages over energy, so counts and shares are approximate.", "A shell's centre is the mean energy of the middle 80% of its filled states, over all its element's atoms, and its marks are the means around their 10% and 90% points. Its count includes its share of the bonds, so a formally empty shell has one too.", "In our tests against measurement (in arXiv:1505.05245 and arXiv:2007.11150), r²SCAN put the d states of Zn and Cd 1.6 to 3.2 eV too high.", "Energies are from the Fermi level, and states are counted down to −12 eV, or −17 for La 5d and Zn 3d. A shell may have gaps between its marks, so its centre is a mean and needn't be a level. Weight in a distant band can pull a mark far out, and the centre too.", "Densities of states are of both spins, and are converged to about 5%, except beside narrow peaks and in dips. Those at the Fermi level are averaged over about 0.1 eV, so beside a steep edge they take in its tail.", "The rest of the states lies in shells that aren't named, such as most elements' outer s, or in no orbital, as between the atoms. Most metals' empty p shells aren't projected on, so their neighbours' counts and shares take in part of that weight.", "The d shell of La is wide enough to take in part of the neighbours' states, so its weight in the filled states and at the Fermi level can be too high.", "The f shell of La is empty in the free atom, so its count is mixed in from other states, and its weight in the filled states and at the Fermi level depends much on the projection.", "These states are calculated without spin–orbit coupling, which would split Ir 5d."], "caution": "The crystal's structure or ground state is in some doubt; see the notes after the results.", "structure": {"cell": {"a": 6.119, "b": 4.413, "c": 8.137, "beta": 111.41}, "sites": [["La", "2e", 0.1815, 0.25, 0.4182], ["La", "2e", 0.7255, 0.25, 0.941], ["Ir", "2e", 0.1383, 0.25, 0.784], ["Zn", "2e", 0.6355, 0.25, 0.2849]], "relaxed_in": "r²SCAN", "starting_structure": "a calculated one from the Alexandria database"}, "values": {"filled_shells": {"La 5d": {"electrons_per_atom": 2.4, "centre_eV": -2.02, "lower_mark_eV": -4.5, "upper_mark_eV": -0.2}, "La 4f": {"electrons_per_atom": 0.2, "centre_eV": -1.78, "lower_mark_eV": -3.6, "upper_mark_eV": -0.2}, "Ir 5d": {"electrons_per_atom": 8.1, "centre_eV": -2.47, "lower_mark_eV": -3.2, "upper_mark_eV": -1.7}, "Zn 3d": {"electrons_per_atom": 9.9, "centre_eV": -7.43, "lower_mark_eV": -7.5, "upper_mark_eV": -7.4}}, "states_at_the_fermi_level_per_eV_per_atom": 0.84, "mean_states_per_eV_per_atom_in_ranges_from_the_fermi_level": {"−1.5 to 0 eV": 0.52, "−0.3 to 0 eV": 0.84, "0 to 0.3 eV": 0.82, "0 to 1.5 eV": 1.02}, "shares_at_the_fermi_level_percent": {"La 5d": 62, "Ir 5d": 8, "La 4f": 6, "the rest": 23}, "states_at_the_fermi_level_per_eV_per_atom_of_its_element": {"La 5d": 1.04, "La 4f": 0.1, "Ir 5d": 0.28, "Zn 3d": 0.009}}, "ground_state": {"method": "r²SCAN", "program": "our DFT code", "energy_above_hull_meV_per_atom": 16, "magnetic_order": "none"}, "notes_on_the_results": {"notes": ["Within 1.5 eV of the Fermi level the density of states, per eV and atom and averaged over about 0.1 eV, is highest (1.25) at the upper end of that range. Within 1.5 eV of the Fermi level it is lowest (0.19) at −1.25 eV.", "The remaining notes are on the crystal's structure and ground state.", "Learned potentials relaxed some other structures of this formula and put them higher, and DFT didn't calculate them, so one may still be lower."]}, "run_times": {"this_property": ["Our DFT code, r²SCAN single point with density of states (8 atoms, 240 k-points, 1,620-point k-mesh for the density of states): 41 s on 16 vCPUs (AMD EPYC)."]}}